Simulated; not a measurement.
{"formula": "Mg3MnCo8", "space_group": "R3m", "property": "electric field gradients and quadrupole couplings", "method": {"name": "r²SCAN", "program": "dft", "known_error": "In our tests on 74 crystals, none a known magnet or with a U, 83 quadrupole couplings lay typically 10% from the measured ones, but small ones can be far off, and in four salts with nearly degenerate d orbitals Fe's Mössbauer splittings were mostly 1.6 to 3 times too large."}, "notes": ["The gradients are for atoms at rest. Vzz is the tensor's principal value of largest size. A coupling is the size of eQVzz/h, for the isotope's tabulated quadrupole moment Q (Stone, IAEA, INDC(NDS)-0833, 2021). A site's number counts its element's sites in the structure's order.", "The gradients are those of the magnetic state, whose order, uneven filling of the orbitals or slight distortion can give a site a gradient or an asymmetry that the structure's symmetry forbids. Where it makes a site's atoms differ, the largest is given. An NQR line leaves out the hyperfine field of that order, which would split it.", "The remaining notes are on the crystal's structure and ground state.", "r²SCAN puts the magnetic metals Cr, Fe and Co too low in energy beside many of their compounds, so one that has been made can seem unstable, most of all where that element is among its competing phases.", "r²SCAN can give a metal moments that are too large, or that the real one lacks, and can choose the wrong order."], "caution": "Some of these results are doubtful; see the notes after them.", "structure": {"cell": {"a": 4.801, "c": 23.426}, "sites": [["Mg", "3a", 0, 0, 0], ["Mg", "3a", 0, 0, 0.1263], ["Mg", "3a", 0, 0, 0.5028], ["Mn", "3a", 0, 0, 0.6274], ["Co", "3a", 0, 0, 0.3138], ["Co", "3a", 0, 0, 0.8136], ["Co", "9b", 0.1668, 0.8332, 0.898], ["Co", "9b", 0.1675, 0.8325, 0.3962]], "relaxed_in": "r²SCAN", "starting_structure": "a calculated one from the Alexandria database"}, "values": {"sites": {"Mg1": {"Vzz_1e21_V_per_m2": 0.21, "asymmetry": 0.0, "isotope": "25Mg", "quadrupole_coupling_size_MHz": 1.02, "highest_NQR_line_MHz": 0.307}, "Mg2": {"Vzz_1e21_V_per_m2": 0.05, "asymmetry": 0.0, "isotope": "25Mg", "quadrupole_coupling_size_MHz": 0.218, "highest_NQR_line_MHz": 0.065}, "Mg3": {"Vzz_1e21_V_per_m2": -0.15, "asymmetry": 0.0, "isotope": "25Mg", "quadrupole_coupling_size_MHz": 0.723, "highest_NQR_line_MHz": 0.217}, "Mn": {"Vzz_1e21_V_per_m2": -0.45, "asymmetry": 0.0, "isotope": "55Mn", "quadrupole_coupling_size_MHz": 3.56, "highest_NQR_line_MHz": 1.07}, "Co1": {"Vzz_1e21_V_per_m2": -2.95, "asymmetry": 0.0, "Vzz_axis": "along c", "isotope": "59Co", "quadrupole_coupling_size_MHz": 30.0, "highest_NQR_line_MHz": 6.43}, "Co2": {"Vzz_1e21_V_per_m2": -2.14, "asymmetry": 0.0, "Vzz_axis": "along c", "isotope": "59Co", "quadrupole_coupling_size_MHz": 21.7, "highest_NQR_line_MHz": 4.66}, "Co3": {"Vzz_1e21_V_per_m2": -2.79, "asymmetry": 0.63, "Vzz_axis": "at 30° to its shortest bond (to Co)", "isotope": "59Co", "quadrupole_coupling_size_MHz": 28.4, "highest_NQR_line_MHz": 5.82}, "Co4": {"Vzz_1e21_V_per_m2": -4.45, "asymmetry": 0.58, "Vzz_axis": "at 44° to its shortest bond (to Co)", "isotope": "59Co", "quadrupole_coupling_size_MHz": 45.2, "highest_NQR_line_MHz": 9.34}}}, "ground_state": {"method": "r²SCAN", "program": "dft", "energy_above_hull_meV_per_atom": 29, "magnetic_order": "ferromagnetic"}, "notes_on_the_results": {"notes": ["By Löwdin's projections, Co1's d orbitals hold 7.81 electrons, and dxy + dx²−y² − (dxz + dyz)/2 − dz² is +0.13, with z along the axis of Vzz; Co3's d orbitals hold 7.82 electrons, and dxy + dx²−y² − (dxz + dyz)/2 − dz² is +0.15, with z along the axis of Vzz; Co4's d orbitals hold 7.84 electrons, and dxy + dx²−y² − (dxz + dyz)/2 − dz² is +0.10, with z along the axis of Vzz. These counts move charge from anions to cations, so they compare only between sites with like neighbours, and to about 0.03 electron. A positive imbalance makes Vzz more positive, but uneven p orbitals, which aren't counted, often outweigh it.", "At Mg1, Mg2, Mg3 and Mn, a coarser mesh of k-points may change the gradient by up to a quarter, or by 0.04 × 10²¹ V/m² where it is small."]}, "run_times": {"this_property": ["r²SCAN single point with electric field gradients, 2 runs (12 atoms, spin-polarised): 64 s (700 k-points) and 2.0 min (1,323 k-points) on 16 vCPUs (AMD EPYC).", "r²SCAN single point (12 atoms, 700 k-points, spin-polarised): 71 s on 16 vCPUs (AMD EPYC).", "Together these used 69 vCPU-minutes."]}}